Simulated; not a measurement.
{"material": "Al(111) on BeO(11−20) (wurtzite structure)", "family": "metal films on oxides and halides", "design": {"metal": "Al(111)", "substrate": "BeO(11-20)"}, "interface": "Al(111) on BeO(11−20) (wurtzite structure)", "metal_structure": "fcc", "model": "A clean film on a clean face, at 0 K. It is strained to a common cell with at least six of its atoms to a layer, and never to a smaller one or a multiple of that, even where the two lattices match, so it usually meets the face at many different sites. The work of adhesion is the work to part them, or twice the metal's surface energy if that is less. The contact angle follows from it by the Young–Dupré equation.", "method": "r²SCAN+rVV10 with PAW at 450 eV, in the DFT code. The learned potential PET-MAD searched for the face's reconstruction and the film's placing, and DFT relaxed the lowest that it found, with the ceramic's lower half held and the film's outer layers rigid. There is no dipole correction. Each material's crystal and surface energy, and an insulator's band edges, were calculated once beforehand, and aren't among this design's timed runs.", "check_against_measurements": {"summary": "The work of adhesion was compared with published wetting, mostly read at second hand (Harding 1970, Ogino 1973, Li 1992, Gladkikh 2015, and others). Nearly all is of liquid drops, whose works were divided by 0.78, the median ratio of the liquids' measured tensions to the calculated surface energies. On 46 pairs, changes were 0.73 J/m² off, against 0.84 for predicting none, but changes of substrate alone were no better than predicting none, and Fe, Co and Ni on silica came out about 1 J/m² too low. So the least change is supported only for a change of metal. A single contact angle, fitted to all pairs, does better, at 0.60. Pairs that reacted in the laboratory were left out, though some are allowed here, such as Ti on MgO. The angle was not scored, and the height and the barrier are unchecked. Three pairs that were found later, on Y₂O₃ and BaTiO₃, were missed by 0.4 to 0.6 J/m², and leave those figures nearly as they are. Only 16 of the listed crystals were compared, so the rest are unchecked, as are films of Sb, Bi and compounds.", "properties": {"work of adhesion": {"bar": "missed, with an error in a change of 0.73 J/m² where at most 0.45 was allowed, and 73% of signs right where 80% were needed", "least_change_taken_as_resolved": "0.8 J/m²"}}, "failed": {"a work of adhesion's change between two substrates": "an error in a change of 0.68 J/m², against a bar of 0.45 and 0.60 for predicting no change"}}, "work_of_adhesion_J_per_m2": 0.4, "work_to_part_J_per_m2": 0.4, "work_to_part_before_sides_relax_J_per_m2": 0.82, "work_to_part_by_PET_MAD_J_per_m2": 0.27, "given_back_as_sides_relax_J_per_m2": {"film": 0.17, "ceramic": 0.24}, "contact_angle_degrees": 127, "metal_surface_energy_J_per_m2": 1.03, "ceramic_surface_energy_mean_of_both_faces_J_per_m2": 1.84, "first_layer_above_highest_ceramic_atom_angstrom": 2.36, "first_layer_to_nearest_ceramic_atom": {"Al–Be": {"least_angstrom": 2.62, "mean_angstrom": 2.81, "film_atoms": 6, "film_atoms_near_the_least": 6, "near_means_within_angstrom": 0.35}, "Al–O": {"least_angstrom": 2.02, "mean_angstrom": 2.74, "film_atoms": 6, "film_atoms_near_the_least": 2, "near_means_within_angstrom": 0.35}}, "in_the_top_angstrom_of_a_cell_of_the_bare_face": "2 O and 2 Be", "area_angstrom2": 40.6, "film_principal_strains": [0.031, -0.0476], "angle_as_laid_between_film_shortest_in_plane_bond_and_face_shortest_repeat_degrees": 0.0, "k_mesh": [6, 3, 1], "electron_barrier_with_HSE06_edges_eV": 4.38, "ceramic_HSE06_gap_on_its_mesh_eV": 9.63, "barrier_range_over_the_middle_atoms_eV": 0.32, "barrier_definition": "The bulk's HSE06 conduction edge, lined up on the electrostatic potential at the slab's middle atoms, less the slab's r²SCAN+rVV10 Fermi level. The range is the span of those atoms' line-ups. That span is between single sites of a thin, relaxed slab, and isn't the mean's error. In 173 test designs the innermost atoms alone moved the mean by at most about 0.25 eV.", "bulk_HSE06_and_r2SCAN_edges_seconds_on_16_CPUs": 11, "structure_relaxed_by_PET_MAD": {"cell_angstrom": [[-4.653, 0.0, 0.0], [0.0, -8.725, 0.0], [0.0, 0.0, 28.586]], "elements": ["Be", "Be", "O", "O", "Be", "Be", "O", "O", "Be", "Be", "Be", "Be", "O", "O", "O", "O", "Be", "Be", "O", "O", "Be", "Be", "O", "O", "Be", "Be", "Be", "Be", "O", "O", "O", "O", "Be", "Be", "Be", "Be", "O", "O", "O", "O", "Be", "Be", "O", "O", "Be", "Be", "O", "O", "Be", "Be", "Be", "Be", "O", "O", "O", "O", "Al", "Al", "Al", "Al", "Al", "Al", "Al", "Al", "Al", "Al", "Al", "Al", "Al", "Al", "Al", "Al", "Al", "Al", "Al", "Al", "Al", "Al", "Al", "Al"], "positions_angstrom": [[-1.718, -2.292, 5.68], [-1.718, -6.655, 5.68], [-1.571, -3.795, 5.5], [-1.571, -8.158, 5.5], [-2.934, -0.111, 5.682], [-2.934, -4.474, 5.682], [-3.082, -1.614, 5.502], [-3.082, -5.976, 5.502], [-0.76, -0.0, 6.768], [-0.76, -4.362, 6.768], [-3.893, -2.181, 6.768], [-3.893, -6.544, 6.768], [-0.779, -1.648, 6.8], [-0.779, -6.011, 6.8], [-3.874, -3.83, 6.801], [-3.874, -8.192, 6.801], [-1.554, -2.189, 8.177], [-1.554, -6.552, 8.177], [-1.545, -3.835, 8.163], [-1.545, -8.197, 8.163], [-3.098, -0.008, 8.178], [-3.098, -4.371, 8.178], [-3.108, -1.654, 8.164], [-3.108, -6.016, 8.164], [-0.776, -0.005, 9.509], [-0.776, -4.368, 9.509], [-3.878, -2.186, 9.509], [-3.878, -6.549, 9.509], [-0.776, -1.653, 9.509], [-0.776, -6.015, 9.509], [-3.878, -3.834, 9.509], [-3.878, -8.196, 9.509], [-3.095, -0.015, 10.826], [-3.102, -4.363, 10.826], [-1.554, -2.189, 10.815], [-1.557, -6.551, 10.828], [-3.102, -1.65, 10.855], [-3.106, -6.013, 10.888], [-1.552, -3.83, 10.856], [-1.546, -8.19, 10.89], [-3.88, -2.18, 12.215], [-3.904, -6.552, 12.204], [-3.891, -3.831, 12.224], [-3.875, -8.176, 12.244], [-0.748, -0.012, 12.216], [-0.776, -4.352, 12.21], [-0.761, -1.635, 12.218], [-0.779, -6.006, 12.237], [-3.012, -0.084, 13.429], [-3.005, -4.4, 13.41], [-1.681, -2.284, 13.342], [-1.615, -6.546, 13.457], [-3.05, -1.602, 13.464], [-3.107, -5.992, 13.567], [-1.596, -3.804, 13.47], [-1.558, -8.129, 13.579], [-8.172, -6.387, 15.443], [-5.802, -5.233, 16.148], [-8.143, -9.372, 16.162], [-5.799, -8.117, 15.502], [-8.138, -12.37, 16.23], [-5.784, -10.87, 16.27], [-4.992, -6.573, 18.388], [-7.333, -5.122, 18.458], [-5.005, -9.412, 18.483], [-7.318, -7.967, 18.39], [-5.01, -12.38, 18.496], [-7.336, -10.898, 18.499], [-6.62, -6.541, 20.783], [-4.293, -5.087, 20.783], [-6.62, -9.449, 20.783], [-4.293, -7.995, 20.783], [-6.62, -12.357, 20.783], [-4.293, -10.903, 20.783], [-8.171, -6.541, 23.086], [-5.844, -5.087, 23.086], [-8.171, -9.449, 23.086], [-5.844, -7.995, 23.086], [-8.171, -12.357, 23.086], [-5.844, -10.903, 23.086]]}, "structure_relaxed_by_DFT": {"cell_angstrom": [[-4.653, 0.0, 0.0], [0.0, -8.725, 0.0], [0.0, 0.0, 28.586]], "elements": ["Be", "Be", "O", "O", "Be", "Be", "O", "O", "Be", "Be", "Be", "Be", "O", "O", "O", "O", "Be", "Be", "O", "O", "Be", "Be", "O", "O", "Be", "Be", "Be", "Be", "O", "O", "O", "O", "Be", "Be", "Be", "Be", "O", "O", "O", "O", "Be", "Be", "O", "O", "Be", "Be", "O", "O", "Be", "Be", "Be", "Be", "O", "O", "O", "O", "Al", "Al", "Al", "Al", "Al", "Al", "Al", "Al", "Al", "Al", "Al", "Al", "Al", "Al", "Al", "Al", "Al", "Al", "Al", "Al", "Al", "Al", "Al", "Al"], "positions_angstrom": [[-1.718, -2.292, 5.68], [-1.718, -6.655, 5.68], [-1.571, -3.795, 5.5], [-1.571, -8.158, 5.5], [-2.934, -0.111, 5.682], [-2.934, -4.474, 5.682], [-3.082, -1.614, 5.502], [-3.082, -5.976, 5.502], [-0.76, 0.0, 6.768], [-0.76, -4.362, 6.768], [-3.893, -2.181, 6.768], [-3.893, -6.544, 6.768], [-0.779, -1.648, 6.8], [-0.779, -6.011, 6.8], [-3.874, -3.83, 6.801], [-3.874, -8.192, 6.801], [-1.554, -2.189, 8.177], [-1.554, -6.552, 8.177], [-1.545, -3.835, 8.163], [-1.545, -8.197, 8.163], [-3.098, -0.008, 8.178], [-3.098, -4.371, 8.178], [-3.108, -1.654, 8.164], [-3.108, -6.016, 8.164], [-0.776, -0.005, 9.509], [-0.776, -4.368, 9.509], [-3.878, -2.186, 9.509], [-3.878, -6.549, 9.509], [-0.776, -1.653, 9.509], [-0.776, -6.015, 9.509], [-3.878, -3.834, 9.509], [-3.878, -8.196, 9.509], [-3.097, -0.014, 10.847], [-3.102, -4.361, 10.85], [-1.554, -2.186, 10.84], [-1.558, -6.551, 10.848], [-3.105, -1.654, 10.84], [-3.109, -6.016, 10.866], [-1.551, -3.833, 10.836], [-1.545, -8.198, 10.874], [-3.883, -2.185, 12.226], [-3.898, -6.55, 12.216], [-3.893, -3.838, 12.215], [-3.871, -8.183, 12.224], [-0.75, -0.009, 12.238], [-0.78, -4.358, 12.213], [-0.763, -1.641, 12.211], [-0.782, -6.013, 12.214], [-3.007, -0.082, 13.435], [-3.028, -4.402, 13.452], [-1.671, -2.285, 13.377], [-1.614, -6.549, 13.462], [-3.05, -1.605, 13.442], [-3.113, -6.004, 13.545], [-1.603, -3.814, 13.439], [-1.548, -8.139, 13.566], [-8.152, -6.425, 15.48], [-5.777, -5.17, 16.04], [-8.124, -9.371, 16.112], [-5.784, -8.057, 15.546], [-8.122, -12.358, 16.157], [-5.757, -10.861, 16.215], [-4.976, -6.59, 18.27], [-7.331, -5.145, 18.378], [-5.006, -9.395, 18.402], [-7.306, -7.954, 18.344], [-5.011, -12.398, 18.418], [-7.339, -10.894, 18.433], [-6.618, -6.546, 20.673], [-4.291, -5.092, 20.673], [-6.618, -9.455, 20.673], [-4.291, -8.0, 20.673], [-6.618, -12.363, 20.673], [-4.291, -10.909, 20.673], [-8.169, -6.546, 22.976], [-5.843, -5.092, 22.976], [-8.169, -9.454, 22.976], [-5.843, -8.0, 22.976], [-8.169, -12.363, 22.976], [-5.843, -10.909, 22.976]]}, "run_times": ["search of a film's placings with PET-MAD (80 atoms): 50 s on 16 vCPUs (Intel Xeon).", "r²SCAN+rVV10 relaxation of a slab, 5 runs (24 to 80 atoms): 22 to 148 s each on 16 vCPUs (AMD EPYC, Intel Xeon).", "r²SCAN+rVV10 levels of a slab (80 atoms): 34 s on 16 vCPUs (Intel Xeon)."]}